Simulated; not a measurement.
{"material": "amorphous Hf₇₄Ti₁₈Si₈ oxide", "family": "amorphous high-κ oxides", "design": {"base": "Hf", "second": "Ti", "second_percent": 18, "third": "Si", "third_percent": 8, "fourth": null, "fourth_percent": 0, "nitrogen": 0}, "nominal_atomic_percent": {"Hf": 24.67, "O": 66.67, "Si": 2.67, "Ti": 6.0}, "method": "One cell of this glass, which learned potentials quenched from the melt and DFT then relaxed. One cell's values scatter about the glass's. Springs kept the hot anions from pairing. So fast a quench leaves more disorder than a real glass has, and the composition may really crystallise or unmix. VASP then calculated the cells in r²SCAN+rVV10 at one k-point, without spin. A cell counts as relaxed if no force is over 0.15 eV/Å. A learned potential proposes how the ions follow a strain or a field, and directions in which it slides are pinned. That can leave one cell's modulus a fifth too high. The moduli are Voigt's averages, an upper bound. Neighbours are counted within 1.32 times the cation's usual distance to its three nearest anions, and their means are over the cations. The mean bond length averages each kind of bond's median. The formation energy is from the elements' crystals and molecules, whose runs had their own cutoff and k-meshes, with no correction. The electrons' responses are plain r²SCAN's. The spectrum is of independent electrons on a finer mesh, with the empty bands raised by HSE06's shift. Tauc's line is fitted where α is 30,000 to 200,000 per cm, and no gap is given where it ends well below the cells' lowest transitions. The index is at 633 nm, from ε∞ in a finite field, with that spectrum's dispersion.", "check_against_measurements": {"summary": "Against measurements on dense films and bulk glasses of oxides and oxynitrides, this method's mean error, and its root-mean-square error in a change, were: density 1% low and 5% (45 cases); Young's modulus 18% low and 21% (29 cases); index 1% high and 3% (34 cases); dielectric constant κ 3% low and 37% (76 cases); Tauc gap 13% low and 23% (31 cases, and 1 with no value). Over amorphous materials of all sorts, they were 1% high and 2% for 50 bond lengths, and 1% high and 13% for 53 coordination numbers. No formation energy or thermal conductivity was compared.", "properties": {"density": {"bar": "met", "least_change_taken_as_resolved": "12%"}, "Young's modulus": {"bar": "missed, with an error in a change of 21% (23% among films), against a bar of 11% and 64% for predicting no change", "least_change_taken_as_resolved": "26%"}, "refractive index": {"bar": "missed, with an error in a change of 4.1% among films, against a bar of 3.5% and 19% for predicting no change", "least_change_taken_as_resolved": "7%"}, "dielectric constant κ": {"bar": "missed, with an error in a change of 37% (45% among films), against a bar of 15% and 90% for predicting no change", "least_change_taken_as_resolved": "57%"}, "Tauc gap": {"bar": "missed, with an error in a change of 23%, against a bar of 9% and 39% for predicting no change", "least_change_taken_as_resolved": "26%"}, "mean bond length": {"bar": "missed, with an error in a change of 2.7% among films, against a bar of 2% and 22% for predicting no change", "least_change_taken_as_resolved": "4%"}, "mean coordination number": {"bar": "missed, with an error in a change of 13% (15% among films), against a bar of 10% and 69% for predicting no change", "least_change_taken_as_resolved": "17%"}}}, "atoms_in_the_cell": {"Hf": 24, "O": 66, "Si": 3, "Ti": 6}, "density_g_per_cm3": 7.449, "youngs_modulus_gpa": 121.641, "mean_coordination": 5.758, "mean_bond_length_angstrom": 2.038, "formation_energy_ev_per_atom": -3.569, "static_dielectric_constant": 14.256, "refractive_index": 2.027, "tauc_gap_ev": 4.814, "bulk_modulus_gpa": 103.84, "shear_modulus_gpa": 46.614, "electronic_dielectric_constant": 3.983, "hse06_gap_between_levels_at_gamma_ev": 4.693, "failures": [], "structure_from_the_learned_potential": {"cubic_cell_side_angstrom": 10.88, "positions_angstrom": {"Hf": [[3.0, 2.696, 4.063], [6.703, 1.284, 9.408], [5.309, 4.182, 8.814], [5.597, 6.637, 0.561], [7.497, 6.448, 3.56], [10.445, 6.025, 5.561], [3.763, 5.925, 3.191], [5.956, 8.445, 5.989], [8.431, 0.274, 6.299], [3.743, 10.34, 3.785], [10.546, 3.147, 10.043], [10.855, 0.707, 3.976], [3.042, 3.631, 0.92], [4.832, 10.107, 0.656], [7.418, 10.244, 3.191], [10.858, 9.202, 6.253], [0.538, 8.473, 3.106], [0.264, 3.958, 2.428], [1.678, 0.421, 1.008], [0.862, 2.53, 6.905], [2.788, 7.931, 6.438], [8.614, 8.305, 0.7], [8.734, 3.788, 7.477], [2.026, 5.555, 9.346]], "O": [[10.21, 9.557, 4.323], [2.161, 1.424, 8.011], [10.678, 0.142, 1.987], [10.53, 0.532, 6.154], [0.045, 5.386, 3.68], [4.827, 2.164, 9.032], [4.471, 2.738, 2.172], [4.063, 1.145, 4.625], [1.711, 10.236, 3.783], [8.837, 7.286, 9.73], [8.491, 1.558, 10.33], [9.999, 2.618, 3.451], [1.135, 4.205, 0.416], [10.039, 2.343, 8.125], [6.338, 6.801, 5.134], [6.995, 3.128, 8.405], [2.406, 6.468, 7.708], [7.205, 0.42, 7.784], [5.834, 1.082, 0.597], [0.987, 7.663, 5.075], [9.597, 3.891, 1.039], [2.964, 10.404, 10.363], [4.719, 7.036, 9.564], [6.786, 3.436, 1.0], [9.706, 9.65, 10.416], [1.296, 1.992, 4.938], [1.493, 9.191, 1.293], [3.314, 6.222, 5.243], [4.447, 4.239, 4.433], [3.481, 0.125, 1.89], [8.122, 2.483, 5.912], [6.41, 5.234, 10.125], [1.804, 6.974, 10.711], [4.146, 8.742, 4.96], [0.236, 1.319, 10.677], [3.54, 4.364, 9.817], [8.13, 10.362, 1.332], [5.512, 9.988, 2.693], [10.463, 4.089, 6.235], [6.404, 8.504, 0.044], [4.013, 5.419, 1.166], [10.577, 7.365, 7.231], [9.056, 9.37, 7.147], [6.908, 8.032, 7.821], [7.726, 8.331, 2.756], [8.602, 5.77, 7.158], [6.843, 1.709, 3.009], [4.861, 4.911, 7.063], [8.978, 4.36, 9.531], [10.14, 7.774, 1.82], [3.986, 8.215, 0.913], [7.829, 4.398, 3.712], [1.684, 2.15, 2.329], [7.719, 6.219, 1.205], [5.323, 10.406, 9.5], [2.275, 7.234, 2.55], [7.0, 9.975, 5.258], [1.761, 9.49, 6.971], [2.781, 1.935, 10.738], [4.478, 8.611, 7.443], [8.718, 0.665, 4.21], [2.634, 3.693, 6.06], [5.555, 6.599, 2.67], [0.929, 4.023, 8.663], [2.39, 4.388, 2.844], [9.018, 6.981, 4.728]], "Si": [[5.968, 2.252, 1.745], [3.819, 4.79, 5.863], [2.395, 7.876, 0.994]], "Ti": [[8.818, 7.463, 7.993], [5.55, 8.482, 8.992], [3.343, 0.99, 9.263], [9.529, 0.291, 0.352], [8.011, 4.609, 0.281], [8.203, 2.692, 4.052]]}}, "structure_relaxed_by_dft": {"cubic_cell_side_angstrom": 10.838, "positions_angstrom": {"Hf": [[3.004, 2.678, 4.043], [6.675, 1.302, 9.383], [5.276, 4.17, 8.782], [5.57, 6.607, 0.564], [7.487, 6.438, 3.535], [10.413, 6.008, 5.565], [3.762, 5.897, 3.186], [5.934, 8.407, 5.956], [8.395, 0.29, 6.284], [3.723, 10.286, 3.77], [10.472, 3.1, 10.0], [10.818, 0.711, 3.944], [3.022, 3.605, 0.908], [4.822, 10.058, 0.66], [7.401, 10.219, 3.186], [10.83, 9.19, 6.243], [0.514, 8.405, 3.112], [0.266, 3.962, 2.414], [1.675, 0.404, 0.996], [0.843, 2.494, 6.866], [2.776, 7.89, 6.426], [8.563, 8.284, 0.69], [8.693, 3.778, 7.437], [1.972, 5.505, 9.318]], "O": [[10.156, 9.521, 4.309], [2.155, 1.417, 7.976], [10.625, 0.157, 1.963], [10.504, 0.542, 6.137], [0.056, 5.395, 3.673], [4.806, 2.163, 9.016], [4.442, 2.716, 2.172], [4.052, 1.12, 4.627], [1.685, 10.193, 3.759], [8.771, 7.249, 9.695], [8.484, 1.609, 10.3], [9.963, 2.624, 3.44], [1.121, 4.181, 0.393], [9.962, 2.309, 8.082], [6.331, 6.756, 5.119], [6.964, 3.119, 8.377], [2.404, 6.41, 7.684], [7.176, 0.41, 7.774], [5.829, 1.07, 0.601], [0.996, 7.644, 5.086], [9.553, 3.875, 1.029], [2.951, 10.337, 10.316], [4.709, 7.007, 9.518], [6.748, 3.435, 0.993], [9.654, 9.612, 10.342], [1.296, 1.985, 4.902], [1.472, 9.151, 1.304], [3.286, 6.191, 5.224], [4.442, 4.218, 4.411], [3.469, 0.122, 1.885], [8.065, 2.476, 5.886], [6.382, 5.215, 10.084], [1.78, 6.933, 10.677], [4.124, 8.685, 4.938], [0.255, 1.285, 10.599], [3.509, 4.347, 9.776], [8.094, 10.339, 1.312], [5.494, 9.941, 2.693], [10.419, 4.06, 6.199], [6.382, 8.483, 0.064], [4.012, 5.384, 1.172], [10.553, 7.35, 7.235], [9.02, 9.343, 7.126], [6.885, 8.009, 7.772], [7.711, 8.316, 2.741], [8.586, 5.766, 7.106], [6.818, 1.701, 3.003], [4.867, 4.903, 7.029], [8.94, 4.363, 9.475], [10.093, 7.722, 1.793], [3.967, 8.17, 0.909], [7.814, 4.395, 3.685], [1.668, 2.144, 2.308], [7.684, 6.203, 1.206], [5.297, 10.377, 9.464], [2.268, 7.199, 2.557], [6.972, 9.944, 5.244], [1.771, 9.458, 6.979], [2.784, 1.906, 10.694], [4.462, 8.575, 7.414], [8.699, 0.673, 4.196], [2.628, 3.665, 6.041], [5.545, 6.604, 2.664], [0.897, 3.972, 8.612], [2.373, 4.37, 2.829], [9.01, 6.983, 4.708]], "Si": [[5.943, 2.248, 1.741], [3.808, 4.767, 5.844], [2.375, 7.838, 0.998]], "Ti": [[8.787, 7.451, 7.956], [5.53, 8.458, 8.947], [3.339, 0.96, 9.214], [9.494, 0.293, 0.33], [7.988, 4.605, 0.266], [8.175, 2.688, 4.032]]}}, "run_times": ["melt and quench on the learned potential PET-MAD-S 1.6 (with VASP's single points, to correct its pressure), 6 runs (99 to 102 atoms): 3,633 to 9,585 s each on 4 vCPUs (AMD EPYC, Intel Xeon).", "r²SCAN+rVV10 relaxation in VASP, 6 runs (99 to 102 atoms): 624 to 1,698 s each on 16 vCPUs (AMD EPYC).", "r²SCAN response to a field in VASP, 4 runs (99 to 102 atoms): 1,945 to 2,743 s each on 16 vCPUs (AMD EPYC).", "r²SCAN+rVV10 force constants in VASP, 4 runs (99 to 102 atoms): 998 to 2,380 s each on 16 vCPUs (AMD EPYC).", "r²SCAN+rVV10 elastic constants in VASP, 6 runs (99 to 102 atoms): 1,364 to 2,840 s each on 16 vCPUs (AMD EPYC, Intel Xeon).", "HSE06 levels in VASP, 4 runs (99 to 102 atoms): 285 to 321 s each on 16 vCPUs (AMD EPYC).", "r²SCAN optical spectrum in VASP, 4 runs (99 to 102 atoms): 704 to 958 s each on 16 vCPUs (AMD EPYC, Intel Xeon)."]}